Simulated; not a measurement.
{"property": "how strain changes a point defect's energies", "host": "zinc-blende CdTe", "formula": "CdTe", "defect": "Y on a site of Cd", "symbol": "Y_Cd", "method": "Plane-wave PAW DFT, in a supercell of 256 sites with one k-point away from Γ, Gaussian smearing of 0.01 eV and no symmetry, at 0 K and without vibrations, dispersion or spin–orbit coupling. Each charge starts from its own lowest site, structure and spin, which a search of many sites, rebonded shapes and random moves had found in r²SCAN and HSE06, without strain. HSE06 relaxed the atoms to 0.005 eV/Å without strain, and to 0.01 at each strain of the series. DD-r²SCAN and r²SCAN each moved the atoms again, without strain. Each method has its own lattice and elastic constants, and its cutoff's middle is 390 eV in HSE06, 450 eV in DD-r²SCAN and 450 eV in r²SCAN. DD-r²SCAN is a dielectric-dependent global hybrid on r²SCAN, whose 13.3% of exact exchange is the inverse of r²SCAN's optical permittivity. Each relaxed cell was searched for lower electronic states. A strained one starts from the unstrained structure and magnetic order, so another form may come lower under strain. Dipoles come from the stress less the perfect supercell's, averaged over the defect's own symmetry. Charged formation energies have Kumagai and Oba's correction, with r²SCAN's static permittivity and its slope in the strain. Their dipoles take the band edge's own slope, in place of the program's estimated offset.", "known_error": "Against measurements, and as a share of their mean size, HSE06 missed the volumes of 12 dopants in Si, Ge, GaAs and diamond by 20% on average, the pressure shifts of 16 levels in Si, Ge, GaAs and InP by 19%, and the traceless dipoles of 6 defects in Si and diamond by 26%, with every clear sign right. Most of those levels' shifts are largely the band's own. No other host was checked, and so no oxide or nitride.", "definitions": "Strain and stress are positive in tension. The conventional cell's a lies along x and its b in the plane of x and y, and tensors are listed as xx, yy, zz, yz, xz and xy. The elastic dipole is minus the formation energy's slope in the strain, with the atoms' chemical potentials fixed. The relaxation volume is that energy's slope in the pressure, where 1 Å³ is 6.24 meV/GPa. It's the crystal's change of volume at a fixed number of sites. An atom's listed neighbours are only its nearest, and may leave out bonds that are over about a tenth longer. A charged defect's values depend on where its electrons go, and have the Fermi level tied to the valence band's top unless they name the conduction band. Where a strain splits either edge, dipoles and slopes take its mean, while the series takes the highest valence state and the lowest conduction one. Under biaxial strain the crystal is a film on the named plane with a free face, and under uniaxial stress a bar along the named direction with free sides, both by linear elasticity.", "notes": [], "host_crystal": {"space_group": "F-43m", "a_b_c_Å": {"HSE06": [6.564, 6.564, 6.564], "DD-r²SCAN": [6.542, 6.542, 6.542], "r²SCAN": [6.557, 6.557, 6.557]}, "volume_per_atom_Å3": {"HSE06": 35.35, "DD-r²SCAN": 34.99, "r²SCAN": 35.25}, "bulk_modulus_GPa": {"HSE06": 40, "DD-r²SCAN": 42, "r²SCAN": 40}, "elastic_constants_in_HSE06_GPa": {"C11": 52, "C12": 33, "C44": 20}, "band_gap_eV": {"HSE06": 1.5, "DD-r²SCAN": 1.83, "r²SCAN": 1.17}, "gap_under_pressure_meV_per_GPa": {"HSE06": 86.0, "DD-r²SCAN": 83.7, "r²SCAN": 79.7}, "dipole_to_add_per_unit_charge_for_the_conduction_band_in_HSE06_eV": [3.4, 3.4, 3.4, 0.0, 0.0, 0.0]}, "states": [{"charge": 1, "net_spin_μB": 0, "structure_in_HSE06": {"point_group_within_0.04_Å": "-43m", "in_words": "One Y has 4 Te at 2.95 Å, and lies on a site of Cd, which in the perfect crystal has 4 neighbours at a mean 2.84 Å.", "nearest_atoms_Å": ["Y 0.00 0.00 0.00", "Te -1.70 -1.71 -1.70", "Te 1.70 1.70 -1.71", "Te 1.70 -1.71 1.70", "Te -1.71 1.70 1.70"]}, "Bader_charges_and_volumes_in_HSE06": "Y +1.87 e and 19.9 Å³; the perfect host's Cd +0.63 e and 24.9 Å³; the perfect host's Te -0.63 e and 45.7 Å³", "elastic_dipole_eV": {"HSE06": [4.8, 4.8, 4.8, 0.0, 0.0, 0.0], "DD-r²SCAN": [5.1, 5.1, 5.1, 0.0, 0.0, 0.0], "r²SCAN": [4.9, 4.9, 4.9, 0.0, 0.0, 0.0]}, "relaxation_volume_Å3": {"HSE06": 19.3, "DD-r²SCAN": 19.6, "r²SCAN": 19.4}, "relaxation_volume_with_the_Fermi_level_at_the_conduction_band_Å3": {"HSE06": 33.1, "DD-r²SCAN": 33.0, "r²SCAN": 32.2}, "slopes_of_the_formation_energy": {"meV_per_%_of_biaxial_strain": {"(0 0 1)": {"HSE06": -34, "DD-r²SCAN": -34, "r²SCAN": -32}}, "meV_per_%_of_strain_under_uniaxial_stress": {"[1 1 0]": {"HSE06": -17, "DD-r²SCAN": -17, "r²SCAN": -16}}}}], "agreement_of_the_methods": "Each of the defect's volumes and slopes has 3 methods. Of the 4 that aren't close to zero, they agree on every sign, and their range is a median 4% of the largest size.", "series_in_HSE06": {"hydrostatic_pressure": {"volume_change_%": [-1.5, 0.0, 1.5], "pressure_GPa": [0.61, 0.0, -0.57], "band_gap_eV": [1.552, 1.501, 1.45], "charge_+1": {"change_in_formation_energy_meV": [73, 0, -70], "the_same_at_the_conduction_band_meV": [124, 0, -120], "mean_distance_from_Y_to_its_4_nearest_Te_Å": [2.94, 2.951, 2.962]}}, "biaxial_strain_on_(0 0 1)": {"strain_%": [-2.0, -1.0, 0.0, 1.0, 2.0], "stress_GPa": [-0.88, -0.43, 0.0, 0.41, 0.79], "volume_change_per_unit_strain": 0.7, "band_gap_eV": [1.487, 1.497, 1.501, 1.427, 1.356], "rise_of_the_valence_top_beyond_its_mean_slope_meV": [56, 27, 0, 48, 92], "what_spin–orbit_coupling_would_add_to_that_rise_meV": [2, 1, 0, -23, -43], "charge_+1": {"change_in_formation_energy_meV": [116, 58, 0, 13, 19], "the_same_at_the_conduction_band_meV": [102, 55, 0, -60, -125], "mean_distance_from_Y_to_its_4_nearest_Te_Å": [2.942, 2.946, 2.951, 2.956, 2.961]}}, "uniaxial_stress_along_[1 1 0]": {"strain_%": [-1.0, 0.0, 1.0], "stress_GPa": [-0.42, 0.0, 0.41], "volume_change_per_unit_strain": 0.35, "band_gap_eV": [1.472, 1.501, 1.464], "rise_of_the_valence_top_beyond_its_mean_slope_meV": [40, 0, 24], "what_spin–orbit_coupling_would_add_to_that_rise_meV": [-18, 0, -5], "charge_+1": {"change_in_formation_energy_meV": [55, 0, 6], "the_same_at_the_conduction_band_meV": [26, 0, -31], "mean_distance_from_Y_to_its_4_nearest_Te_Å": [2.949, 2.951, 2.954]}}}, "run_times": ["HSE06 relaxation and search for lower states of the perfect supercell, in the DFT code (256 atoms): 171 s on one H100.", "HSE06 relaxation and search for lower states, in the DFT code (256 atoms): 167 s on one H100.", "HSE06 relaxations and searches for lower states under strain of the perfect supercell, in the DFT code, 3 runs (256 atoms): 313 to 651 s each on one H100.", "HSE06 relaxations and searches for lower states under strain, in the DFT code (256 atoms): 1,260 s on one H100.", "DD-r²SCAN relaxation and search for lower states of the perfect supercell, in the DFT code (256 atoms): 246 s on one H100.", "DD-r²SCAN relaxation and search for lower states, in the DFT code (256 atoms): 253 s on one H100.", "r²SCAN relaxation and search for lower states of the perfect supercell, in the DFT code (256 atoms): 874 s on 32 vCPUs (Intel Xeon).", "r²SCAN relaxation and search for lower states, in the DFT code (256 atoms): 1,872 s on 32 vCPUs (AMD EPYC 9755)."]}